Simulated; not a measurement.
{"formula": "LaIrPtSn2", "space_group": "P4/nmm", "property": "orbital make-up of the electronic states", "method": {"name": "r²SCAN, with Löwdin's projections of the states", "program": "our DFT code", "known_error": "In our tests on 61 crystals, our DFT code and VASP agreed within 0.05 eV on a centre and 1 point on a share nine times in ten, but another choice of orbitals often changes a share by 10 to 60% of itself, and typically moves a centre by 0.1 eV, or by 0.3 for an early metal's d and 0.7 for a metal's p."}, "notes": ["Our DFT code projects the states on free atoms' orbitals, made orthogonal by Löwdin's method, and our own script averages over energy, so counts and shares are approximate.", "A shell's centre is the mean energy of the middle 80% of its filled states, over all its element's atoms, and its marks are the means around their 10% and 90% points. Its count includes its share of the bonds, so a formally empty shell has one too.", "Energies are from the Fermi level, and states are counted down to −12 eV, or −17 for La 5d, Sn 5s and Sn 5p. A shell may have gaps between its marks, so its centre is a mean and needn't be a level. Weight in a distant band can pull a mark far out, and the centre too.", "Densities of states are of both spins, and are converged to about 5%, except beside narrow peaks and in dips. Those at the Fermi level are averaged over about 0.1 eV, so beside a steep edge they take in its tail.", "The rest of the states lies in shells that aren't named, such as most elements' outer s, or in no orbital, as between the atoms. Most metals' empty p shells aren't projected on, so their neighbours' counts and shares take in part of that weight.", "The d shell of La is wide enough to take in part of the neighbours' states, so its weight in the filled states and at the Fermi level can be too high.", "The f shell of La is empty in the free atom, so its count is mixed in from other states, and its weight in the filled states and at the Fermi level depends much on the projection.", "These states are calculated without spin–orbit coupling, which would split Ir 5d, Pt 5d and Sn 5p."], "caution": "The crystal's structure or ground state is in some doubt; see the notes after the results.", "values": {"filled_shells": {"La 5d": {"electrons_per_atom": 2.0, "centre_eV": -2.41, "lower_mark_eV": -7.1, "upper_mark_eV": -0.3}, "La 4f": {"electrons_per_atom": 0.2, "centre_eV": -1.75, "lower_mark_eV": -4.6, "upper_mark_eV": -0.2}, "Ir 5d": {"electrons_per_atom": 8.2, "centre_eV": -2.48, "lower_mark_eV": -4.4, "upper_mark_eV": -1.0}, "Pt 5d": {"electrons_per_atom": 9.1, "centre_eV": -3.31, "lower_mark_eV": -4.8, "upper_mark_eV": -1.7}, "Sn 5s": {"electrons_per_atom": 1.3, "centre_eV": -7.95, "lower_mark_eV": -9.6, "upper_mark_eV": -2.9}, "Sn 5p": {"electrons_per_atom": 2.6, "centre_eV": -3.36, "lower_mark_eV": -6.1, "upper_mark_eV": -0.5}}, "states_at_the_fermi_level_per_eV_per_atom": 0.56, "mean_states_per_eV_per_atom_in_ranges_from_the_fermi_level": {"−1.5 to 0 eV": 0.61, "−0.3 to 0 eV": 0.66, "0 to 0.3 eV": 0.49, "0 to 1.5 eV": 0.42}, "shares_at_the_fermi_level_percent": {"Sn 5p": 29, "La 5d": 27, "Ir 5d": 17, "Pt 5d": 13, "Sn 5s": 3, "La 4f": 3, "the rest": 8}, "states_at_the_fermi_level_per_eV_per_atom_of_its_element": {"La 5d": 0.75, "La 4f": 0.086, "Ir 5d": 0.46, "Pt 5d": 0.35, "Sn 5s": 0.043, "Sn 5p": 0.41}}, "structure": {"origin_choice": 2, "cell": {"a": 4.617, "c": 10.533}, "sites": [["La", "2c", 0.25, 0.25, 0.2504], ["Ir", "2c", 0.25, 0.25, 0.6273], ["Pt", "2a", 0.75, 0.25, 0], ["Sn", "2b", 0.75, 0.25, 0.5], ["Sn", "2c", 0.25, 0.25, 0.8714]], "relaxed_in": "r²SCAN", "starting_structure": "a calculated one from the Open Quantum Materials Database"}, "ground_state": {"method": "r²SCAN", "program": "our DFT code", "energy_above_hull_meV_per_atom": 23, "magnetic_order": "none"}, "notes_on_the_results": {"notes": ["Within 1.5 eV of the Fermi level the density of states, per eV and atom and averaged over about 0.1 eV, is highest (0.83) at −0.60 eV. It stays above half of that from −1.33 to +0.72 eV. Within 1.5 eV of the Fermi level it is lowest (0.31) at +1.40 eV.", "The remaining notes are on the crystal's structure and ground state.", "The crystal lies 23 meV per atom above another structure of this formula, one from our own calculations in space group P4/nmm too but with its atoms arranged differently."]}, "run_times": {"this_property": ["Our DFT code, r²SCAN single point with density of states (10 atoms, 256 k-points, 1,372-point k-mesh for the density of states): 28 s on 16 vCPUs (AMD EPYC)."]}}